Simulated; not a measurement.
{"formula": "Ni2Rh3Pt4", "space_group": "C2/m", "property": "orbital make-up of the electronic states", "method": {"name": "r²SCAN, with Löwdin's projections of the states", "program": "our DFT code", "known_error": "In our tests on 61 crystals, our DFT code and VASP agreed within 0.05 eV on a centre and 1 point on a share nine times in ten, but another choice of orbitals often changes a share by 10 to 60% of itself, and typically moves a centre by 0.1 eV, or by 0.3 for an early metal's d and 0.7 for a metal's p."}, "notes": ["Our DFT code projects the states on free atoms' orbitals, made orthogonal by Löwdin's method, and our own script averages over energy, so counts and shares are approximate.", "A shell's centre is the mean energy of the middle 80% of its filled states, over all its element's atoms, and its marks are the means around their 10% and 90% points. Its count includes its share of the bonds, so a formally empty shell has one too.", "Energies are from the Fermi level, and states are counted down to −12 eV. A shell may have gaps between its marks, so its centre is a mean and needn't be a level. Weight in a distant band can pull a mark far out, and the centre too.", "Densities of states are of both spins, and are converged to about 5%, except beside narrow peaks and in dips. Those at the Fermi level are averaged over about 0.1 eV, so beside a steep edge they take in its tail.", "The rest of the states lies in shells that aren't named, such as most elements' outer s, or in no orbital, as between the atoms. Most metals' empty p shells aren't projected on, so their neighbours' counts and shares take in part of that weight.", "These states are calculated without spin–orbit coupling, which would split Pt 5d.", "The remaining notes are on the crystal's structure and ground state.", "The magnetic orders were compared without spin–orbit coupling, which is strong on Rh, and can change which is lowest.", "r²SCAN can give a metal moments that are too large, or that the real one lacks, and can choose the wrong order."], "values": {"filled_shells": {"Ni 3d": {"electrons_per_atom": 8.7, "centre_eV": -2.09, "lower_mark_eV": -4.2, "upper_mark_eV": -0.6}, "Rh 4d": {"electrons_per_atom": 8.2, "centre_eV": -2.86, "lower_mark_eV": -5.7, "upper_mark_eV": -0.5}, "Pt 5d": {"electrons_per_atom": 8.9, "centre_eV": -3.76, "lower_mark_eV": -6.0, "upper_mark_eV": -0.9}}, "states_at_the_fermi_level_per_eV_per_atom": 1.16, "mean_states_per_eV_per_atom_in_ranges_from_the_fermi_level": {"−1.5 to 0 eV": 1.45, "−0.3 to 0 eV": 1.24, "0 to 0.3 eV": 1.08, "0 to 1.5 eV": 0.75}, "shares_at_the_fermi_level_percent": {"Rh 4d": 37, "Pt 5d": 33, "Ni 3d": 24, "the rest": 5}, "states_at_the_fermi_level_per_eV_per_atom_of_its_element": {"Ni 3d": 1.27, "Rh 4d": 1.3, "Pt 5d": 0.87}}, "structure": {"cell": {"a": 8.559, "b": 3.803, "c": 8.109, "beta": 108.16}, "sites": [["Ni", "4i", 0.3342, 0, 0.7766], ["Rh", "2a", 0, 0, 0], ["Rh", "4i", 0.331, 0, 0.448], ["Pt", "4i", 0.0005, 0, 0.3299], ["Pt", "4i", 0.3308, 0, 0.112]], "relaxed_in": "r²SCAN", "starting_structure": "a calculated one from the Alexandria database"}, "ground_state": {"method": "r²SCAN", "program": "our DFT code", "energy_above_hull_meV_per_atom": 30, "magnetic_order": "ferromagnetic"}, "notes_on_the_results": {"notes": ["Within 1.5 eV of the Fermi level the density of states, per eV and atom and averaged over about 0.1 eV, is highest (1.68) at −1.40 eV. Within 1.5 eV of the Fermi level it is lowest (0.28) at the upper end of that range."]}, "run_times": {"this_property": ["Our DFT code, r²SCAN single point with density of states (9 atoms, 500 k-points, 3,249-point k-mesh for the density of states, spin-polarised): 2.0 min on 16 vCPUs (AMD EPYC)."]}}